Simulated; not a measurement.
{"formula": "GeSi", "space_group": "F-43m", "property": "point defect", "of": {"defect": "Ba on Ge's site"}, "method": {"name": "r²SCAN supercell at one k-point, searched from several starting structures in PBEsol, corrected for its size, and set against HSE06's band edges, with the energies from a larger supercell of 256 atoms", "program": "VASP 6.6.1, with our DFT code for the band edges and the permittivity, and pydefect 0.10.1 for the correction", "known_error": "This sort of defect wasn't checked systematically, but donors' levels deeper than 0.1 eV were 0.4 eV from measured ones on average, and anion vacancies' 0.6 eV; formation energies were 0.5 eV off for Schottky and Frenkel pairs, nearly all in halides, and a like calculation of neutral oxygen vacancies was 0.8 eV off; those tests had no larger supercell. None of our checks against measurement used the larger supercell that is used here, or its k-point."}, "notes": ["Charges from 0 to −2 were calculated, in a supercell of 54 atoms whose images lie 11.8 Å apart. There, at one mean-value k-point, away from Γ, VASP relaxed eleven defect structures with PBEsol, and then, with r²SCAN, the best at each charge that the defect held. A relaxation stops, often at its first step in the second functional, once it is predicted to gain under 4 meV more in the first or 8 meV in the second, and that gain is counted. One that runs out of steps may have up to 50 meV left. The size correction (after Kumagai and Oba) uses a static permittivity of 13.0."], "caution": "Some of these results are doubtful; see the notes after them.", "structure": {"cell": {"a": 5.545}, "sites": [["Ge", "4a", 0, 0, 0], ["Si", "4c", 0.25, 0.25, 0.25]], "relaxed_in": "r²SCAN", "starting_structure": "a calculated one from the Materials Project"}, "values": {"host_band_gap_eV": 1.1, "stable_charges": [0, -1, -2], "further_charges_may_be_stable": true, "transition_levels": [{"charges": "0/-1", "above_valence_band_eV": 0.41, "below_conduction_band_eV": 0.69}, {"charges": "-1/-2", "above_valence_band_eV": 0.7, "below_conduction_band_eV": 0.4}], "formation_energy_with_fermi_level_at_valence_band_top_eV": {"0": 5.43, "-1": 5.84, "-2": 6.54}, "formation_energy_with_fermi_level_in_mid_gap_eV": 5.29, "growth_for_these_energies": {"favours_the_defect": "most", "chemical_potentials_from_elements_at_0_K_eV": {"Ba": -1.89, "Ge": 0.0}, "in_equilibrium_with": ["the phases into which the crystal would decompose, in its place", "elemental Ge", "solid BaGe₂ from the Materials Project"]}, "unpaired_electrons": {"0": null, "-1": 1, "-2": 0}}, "ground_state": {"method": "r²SCAN", "program": "our DFT code", "energy_above_hull_meV_per_atom": 13, "magnetic_order": "none"}, "notes_on_the_results": {"notes": ["Aligned by the mean electrostatic potential, HSE06's valence-band top lies 0.20 eV below r²SCAN's, and its conduction-band bottom 0.13 eV above r²SCAN's, whose gap is 0.78 eV with the supercell's settings. Unless it is said below, a deep level stays put while those edges move, so its depth changes by that edge's shift.", "With r²SCAN, VASP also relaxed the states that come within 1 eV of being stable in a larger supercell, of 256 atoms whose images lie 19.2 Å apart, and corrected them likewise. That changed their energies by +0.84 eV at 0, +0.39 eV at −1 and +0.13 eV at −2. That cell is body-centred cubic, and its one k-point, the zone's corner P, at (¼, ¼, ¼), keeps the whole symmetry of a tetrahedral site. The first cell's k-point doesn't, and so it splits degenerate levels, and can lower a defect's energy and distort it falsely. So a distortion that is described here may be partly or wholly false. The results include those changes, while the structures and the energy of any state that wasn't run there are the first cell's. Counting from the valence-band top, the first cell alone gave (0/−1) at 0.86 eV; (−1/−2) at 0.97 eV. A still larger cell might move (0/−1), (−1/−2) and the formation energy by up to as much again, either way.", "The structure changes from the first supercell to the larger, by about 0.6 Å at a charge of 0. So the energy at such a charge is that of the new form, while any structure that is described for it is the first cell's, which a larger crystal may not have.", "Only one spin was run at each charge in the larger supercell. At a charge of 0, a state with more unpaired electrons may lie as low there or lower, and would then move any level beside that charge. In the larger supercell the last filled orbital at a charge of 0 is the defect's own, and lies in the gap, so a charge of +1 may well be stable too.", "At a charge of −2, it has 6 Si at 3.06 to 3.57 Å and 4 Ge at 3.29 Å, where Ge had 4 Si at 2.40 Å, and lies 1.2 Å off the site, and 2 Si atoms have moved 1.4 Å away from the defect's site. At a charge of −1, with one unpaired electron and 54% of the atoms' spin on two Si and two Ge, it has 6 Si at 3.06 to 3.53 Å and 4 Ge at 3.31 Å, where Ge had 4 Si at 2.40 Å, and lies 1.2 Å off the site, and 2 Si atoms have moved 1.2 Å away from the defect's site. At a charge of 0, it has 6 Si at 2.86 to 3.48 Å and 4 Ge at 3.21 to 3.42 Å, where Ge had 4 Si at 2.40 Å, and lies 1.3 Å off the site, and one Si atom has moved 1.3 Å away from the defect's site.", "These energies put the crystal 13 meV per atom above its competing phases of other formulas, which is within the functional's error, so it is taken as level with them, which narrows the chemical potentials' range or fixes them.", "No figures are given for its capture of an electron at a charge of 0, since the atoms' relaxation between the two charges was calculated only in the first supercell, whose k-point can distort them falsely.", "No run was made at a positive charge, since the search stops where PBEsol shows no level of the defect's own for more holes, so such a state isn't ruled out.", "The supercell's shape and volume were held, and the strain around this Ba reaches its images, so the formation energies may be too high or too low.", "Each charge's spin was chosen at a k-point that splits degenerate levels, and in PBEsol unless another came close there, so a higher one may be the true one. At a charge of 0 the larger supercell changed the energy by far more than is usual, which may come from the first cell's k-point or from a change of structure, so the energies and levels there are less sure. Only the nearest neighbours are listed, so longer bonds may be left out.", "Another form of this crystal is 5 meV per atom lower, so this one may be unstable to a distortion that this supercell can't hold.", "The remaining notes are on the crystal's structure and ground state.", "At its size, the gap in r²SCAN is typically 20 to 40% too narrow, by our tests, and can be under half the real one."]}, "run_times": {"this_property": ["Our DFT code, r²SCAN single point (2 atoms, 6×6×6 k-mesh): 2 s on 4 vCPUs (AMD EPYC 9R05).", "Our DFT code, HSE06 single point with band energies (2 atoms, 7×7×7 k-mesh, bands at 3 k-points): 6 s on 16 vCPUs (AMD EPYC).", "Our DFT code, r²SCAN single point with band energies (2 atoms, 432 k-points, bands at 4 k-points): 3 s on 4 vCPUs (Intel Xeon 6975P-C).", "Our DFT code, r²SCAN DFPT Γ-point phonons, permittivity and Born charges with their ground state (2 atoms, 7×7×7 k-mesh, 10×10×10 k-mesh for the density and further k-points of its own for the field's response): 12 s on 4 vCPUs (Intel Xeon 6975P-C).", "pydefect, finite-size charge corrections, 12 runs: 2 to 5 s each on 4 vCPUs, summing to 31 s.", "Its runs, timed or not, include those on the perfect crystal, and any on an element, but not those behind its hull of competing phases."]}}